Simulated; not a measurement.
{"formula": "Ag2Bi", "space_group": "Fd-3m", "property": "Bader charges", "method": {"name": "r²SCAN, with Bader's analysis of the density", "program": "our DFT code", "known_error": "In our tests on over 100 crystals, our DFT code's and VASP's mean charges of an element differed by 0.01 e in the median, and by about 0.3 e at most, in perchlorates, where our DFT code's match a calculation with all the electrons."}, "notes": ["A Bader charge is not an oxidation state: in a salt it's usually smaller, and in an alloy it also counts how the atoms share the space.", "Our own script averages the atoms' charges, and gives any maximum of the density on a bond between two like atoms of a non-metal or metalloid to those atoms.", "Electrons between the atoms, as in an electride, count as an atom's unless the density has a maximum there.", "The values leave out spin–orbit coupling."], "structure": {"origin_choice": 2, "cell": {"a": 8.041}, "sites": [["Ag", "16c", 0, 0, 0], ["Bi", "8b", 0.375, 0.375, 0.375]], "relaxed_in": "r²SCAN", "starting_structure": "a calculated one from the Alexandria database"}, "values": {"mean_charges_e": {"Ag": -0.1, "Bi": 0.21}, "mean_basin_volumes_Å3": {"Ag": 19.0, "Bi": 27.1}}, "ground_state": {"method": "r²SCAN", "program": "our DFT code", "energy_above_hull_meV_per_atom": 105, "magnetic_order": "none"}, "notes_on_the_results": {"notes": ["The remaining notes are on the crystal's structure and ground state.", "Spin–orbit coupling takes the ground state's density of states at the Fermi level from 0.29 to 0.38 per eV per atom."]}, "run_times": {"this_property": ["Our DFT code, r²SCAN single point with Bader charges (6 atoms, 9×9×9 k-mesh): 12 s on 4 vCPUs (Intel Xeon)."]}}